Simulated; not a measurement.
{"formula": "CsScMo2O8", "space_group": "P-3m1", "property": "point defect", "of": {"defect": "Tb on Sc's site"}, "method": {"name": "r²SCAN supercell at one k-point, searched from several starting structures in PBEsol, corrected for its size, and set against HSE06's band edges, with the 4f electrons of Tb held in the core, as many as Tb³⁺ has", "program": "VASP 6.6.1, with our DFT code for the band edges and the permittivity, and pydefect 0.10.1 for the correction", "known_error": "This sort of defect wasn't checked systematically, but donors' levels deeper than 0.1 eV were 0.4 eV from measured ones on average, and anion vacancies' 0.6 eV; any level at which the 4f shell of Tb gains or loses an electron is missing, and so is any charge that needs one; formation energies were 0.5 eV off for Schottky and Frenkel pairs, nearly all in halides, and a like calculation of neutral oxygen vacancies was 0.8 eV off."}, "notes": ["Charges from +2 to −2 were calculated, in a supercell of 48 atoms whose images lie 10.0 Å apart. There, at one mean-value k-point, away from Γ, VASP relaxed 16 defect structures with PBEsol, and then, with r²SCAN, the best at each charge that the defect held. A relaxation stops, often at its first step in the second functional, once it is predicted to gain under 4 meV more in the first or 8 meV in the second, and that gain is counted. One that runs out of steps may have up to 50 meV left. The size correction (after Kumagai and Oba) uses a static permittivity of 5.5 to 8.4 by axis.", "The competing phases have Tb only as trivalent, so a real phase with another valence could raise the defect's least cost.", "The 4f electrons of Tb are held in the core, so any band edge, level or trapping that they would bring is left out.", "O₂ is taken as no richer than at 1000 K and 1 bar, and all else is at 0 K.", "An electron that might trap itself beside it wasn't sought. Only the nearest neighbours are listed, so longer bonds may be left out. In such a compound of Mo, HSE06's gap may be too wide as well as too narrow, and the levels' depths err with it. The edges' error also passes into the formation energies of charged states, and of those with a shallow or localised carrier.", "The remaining notes are on the crystal's structure and ground state.", "In a wide-gap oxide of Ti, V, Nb, Ta, Mo or W, the gap in r²SCAN is typically 0 to 15% below the measured edge of absorption, by our tests."], "caution": "Some of these results are doubtful; see the notes after them.", "values": {"host_band_gap_eV": 5.21, "stable_charges": [0], "transition_levels": [], "formation_energy_with_fermi_level_at_valence_band_top_eV": {"0": 0.42}, "formation_energy_with_fermi_level_in_mid_gap_eV": 0.42, "growth_for_these_energies": {"favours_the_defect": "most", "chemical_potentials_from_elements_at_0_K_eV": {"Tb": -8.7, "Sc": -7.99}, "in_equilibrium_with": ["solid CsTbMo₂O₈ (structure by analogy)"]}}, "structure": {"cell": {"a": 5.837, "c": 8.083}, "sites": [["Cs", "1a", 0, 0, 0], ["Sc", "1b", 0, 0, 0.5], ["Mo", "2d", "1/3", "2/3", 0.2777], ["O", "2d", "1/3", "2/3", 0.0646], ["O", "6i", 0.1662, 0.8338, 0.3464]], "relaxed_in": "r²SCAN", "starting_structure": "a calculated one from the Materials Cloud three-dimensional crystals database, as copied in the data set Massive Atomic Diversity"}, "ground_state": {"method": "r²SCAN", "program": "our DFT code", "energy_above_hull_meV_per_atom": 0, "magnetic_order": "none"}, "notes_on_the_results": {"notes": ["Aligned by the mean electrostatic potential, HSE06's valence-band top lies 0.69 eV below r²SCAN's, and its conduction-band bottom 0.39 eV above r²SCAN's, whose gap is 4.13 eV with the supercell's settings. Unless it is said below, a deep level stays put while those edges move, so its depth changes by that edge's shift.", "At a charge of 0, it has 6 O at 2.24 Å, where Sc had 6 O at 2.09 Å. At a charge of +1 the defect has the localised hole. 67% of its orbital is on one O, with 16% on another O nearby. The first O's bond to Mo, of 1.72 Å, lengthens by 0.12 Å, and its 3 bonds to Cs, of 3.34 to 3.57 Å, lengthen by between 0.10 and 0.22 Å.", "The following capture's numbers are only for information, and aren't settled, since the energy of one of its two charges isn't. At a charge of +1 the defect can capture an electron from the conduction-band bottom, which frees 4.45 eV. The atoms then move, by 4.7 amu^½ Å in mass-weighted distance, and give 1.08 eV to phonons, so the emission peaks at 3.38 eV. Of that relaxation, 0.39 eV is the correction for the cell's size, mostly for the ions' polarisation beyond it. The motion and its forces are only those within the cell. By the forces that set off that motion, the phonons' mean energy is 78 meV, and so the Huang–Rhys factor is 14. That makes the band 0.68 eV wide at half its height in the cold, and 0.72 eV at 300 K. The two states' parabolas cross 2.7 eV up, which is the classical barrier to capture without light. Any error in HSE06's gap passes into these energies.", "A hole traps itself beside it by 0.75 eV, and in the perfect crystal by 0.67 eV, so the defect hardly binds it, and the energy and levels at a charge of +1 aren't counted.", "These numbers aren't settled, and are only for information. With the Fermi level at the valence-band top, the formation energy came out at −0.34 eV at a charge of +1. A localised carrier's energy is from an orbital of the distorted cell without it, and moves with its band edge from r²SCAN to HSE06. Counted from the valence-band top, the runs put the level (+1/0) at 0.75 eV."]}, "run_times": {"this_property": ["Our DFT code, r²SCAN single point (12 atoms, 48 k-points): 6 s on 4 vCPUs (AMD EPYC).", "Our DFT code, HSE06 single point (12 atoms, 36 k-points): 18 s on 16 vCPUs (AMD EPYC).", "Our DFT code, r²SCAN single point with band energies (12 atoms, 100 k-points, bands at 4 k-points): 7 s on 4 vCPUs (AMD EPYC).", "Our DFT code, r²SCAN DFPT Γ-point phonons, permittivity and Born charges with their ground state (12 atoms, 48 k-points, further k-points of its own for the field's response): 25 s on 16 vCPUs (AMD EPYC).", "pydefect, finite-size charge corrections, 17 runs: 2 to 4 s each on 4 vCPUs (AMD EPYC), summing to 37 s.", "Its runs, timed or not, include those on the perfect crystal, and any on an element, but not those behind its hull of competing phases."]}}